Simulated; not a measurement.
{"formula": "Na2Pd(NO3)4", "space_group": "P2_1/c", "property": "elastic stiffness", "method": {"name": "r²SCAN, from the stresses under strains of about 1% with the atoms relaxed, at 0 K", "program": "dft", "known_error": "In our tests of r²SCAN on semiconductors and insulators without moments, the bulk modulus was typically 6% from the measured one (167 crystals), and the shear modulus 4%, mostly too high (57)."}, "notes": ["The constants are the independent ones, in Voigt's notation, with x along a and y in the plane of a and b.", "The first three moduli are a polycrystal's, as Hill's means of Reuss's and Voigt's bounds, and they give the sound speeds and the Debye temperature. The hydrostatic bulk modulus is a single crystal's, in the limit of zero pressure. The minimum conductivity is Cahill's estimate of what vibrations alone would carry in the same solid fully disordered, at high temperature, and isn't the crystal's.", "An elastically stable crystal can still have unstable vibrations.", "The remaining notes are on the crystal's structure and ground state.", "In our tests on compounds of Rh, Ir, Pd, Pt or Au with oxygen or a halogen, the gap in r²SCAN was typically 30 to 50% narrower than HSE06's, which may itself be too wide."], "structure": {"cell": {"a": 7.081, "b": 7.836, "c": 8.941, "beta": 92.61}, "sites": [["Na", "4e", 0.276, 0.0654, 0.3813], ["Pd", "2a", 0, 0, 0], ["N", "4e", 0.1444, 0.1029, 0.7206], ["N", "4e", 0.3141, 0.7182, 0.5682], ["O", "4e", 0.0519, 0.5221, 0.1779], ["O", "4e", 0.1484, 0.1462, 0.8619], ["O", "4e", 0.1755, 0.6977, 0.4693], ["O", "4e", 0.237, 0.1931, 0.6389], ["O", "4e", 0.3431, 0.6136, 0.6682], ["O", "4e", 0.4107, 0.6521, 0.0526]], "relaxed_in": "r²SCAN", "starting_structure": "a measured one from the Crystallography Open Database"}, "values": {"bulk_modulus_GPa": 23.8, "shear_modulus_GPa": 10.7, "young_modulus_GPa": 28.0, "poisson_ratio": 0.3, "elastically_stable": true, "elastic_constants_GPa": {"C11": 36.6, "C12": 18.1, "C13": 10.7, "C22": 41.5, "C23": 19.4, "C33": 42.0, "C44": 11.3, "C55": 8.2, "C66": 14.5, "C15": 3.7, "C25": 2.2, "C35": -5.2, "C46": 1.5}, "density_g_per_cm3": 2.68, "hydrostatic_bulk_modulus_GPa": 23.6, "bulk_modulus_bounds_GPa": [23.6, 24.1], "shear_modulus_bounds_GPa": [9.9, 11.6], "universal_anisotropy_index": 0.89, "bulk_over_shear_modulus": 2.22, "young_moduli_along_x_y_z_GPa": [27.1, 26.4, 27.5], "linear_compressibilities_along_x_y_z_per_TPa": [18.7, 9.22, 14.6], "longitudinal_sound_speed_km_per_s": 3.77, "transverse_sound_speed_km_per_s": 2.0, "mean_sound_speed_km_per_s": 2.24, "debye_temperature_K": 283, "minimum_lattice_thermal_conductivity_W_per_m_K": 0.78}, "ground_state": {"method": "r²SCAN", "program": "dft", "energy_above_hull_meV_per_atom": 0, "magnetic_order": "none"}, "run_times": {"this_property": ["r²SCAN relaxation in a fixed cell for the elastic constants, 9 runs (38 atoms, 40 k-points): from 24 s (4 steps) to 51 s (8 steps) on 16 vCPUs (AMD EPYC), summing to 6.0 min."]}}